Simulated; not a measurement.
{"material": "GaN with Mg on 16.7% of the cation sites and Zr on 16.7% of the cation sites, as a (0001) film at +2% biaxial strain", "wanted": "its permittivity, stiffness and piezoelectric constants", "series": ["GaN with 8 Mg on cation sites and 8 X on cation sites, in a cell of 48 formula units, as a film at +2% strain: the element X changes", "GaN with n Mg on cation sites and n Zr on cation sites, in a cell of 48 formula units, as a film at +2% strain: the number n changes", "GaN with 8 Mg on cation sites and 8 Zr on cation sites, in a cell of 48 formula units, as a film: the strain changes", "GaN with 8 X on cation sites and 8 Zr on cation sites, in a cell of 48 formula units, as a film at +2% strain: the element X changes"], "method": "Plane-wave PAW DFT in our DFT code, at 0 K, in a neutral periodic cell of 48 formula units, Ga32Mg8Zr8N48, with a smooth cutoff centred at 570 eV (510 in HSE06). Structures were searched with the learned potential PET-MAD, and relaxed on the forces of r²SCAN+rVV10. The cations are in one fixed quasi-random arrangement. The film is a bulk cell with no surfaces, whose plane is held at this strain from the same composition's stress-free wurtzite phase (positive is tensile). Its height is free. Values in r²SCAN, PBEsol and LDA are each relaxed again in that functional, on its own lattice. Gaps are between the last filled and the first empty level on four k-points that include Γ, after a search for lower electronic states, and HSE06's are on the r²SCAN+rVV10 structures. Optical permittivities and Born charges are by perturbation theory, on k-points that our DFT code refines. The ions' harmonic response, the stiffness and the Berry phases are by finite differences on a shifted 2×2×2 k-mesh.", "definitions": "Permittivities are relative and at fixed strain, stiffnesses are at fixed field, and piezoelectric constants are the proper ones. All are those of one domain, with no part from moving walls, hopping defects or a change of phase. Axis 3 is c, from a cation to the anion that it bonds along c, and the tensors are averaged about it. d33f = e33/C33 and e31f = e31 − e33·C13/C33 are a clamped film's, kt² = e33²/(e33² + ε₀·ε33·C33), and the sound speed is the longitudinal one at open circuit. Stiffnesses are the slopes of the stress in the strained state, and C13 is that of σ3. The effective polar frequency is that at which one vibration with all the Born charges' strength would give the ions' part of the permittivity. The shifts are means along axis 3, for a field or a strain along it, and linearity is tested only there. Coordinations are Hoppe's effective ones.", "known_errors": ["Mean errors of r²SCAN+rVV10 against measurements at room temperature, with marks that were set beforehand: undoped wurtzites' stiffness, 5% on 15 values (mark 10%); undoped wurtzites' piezoelectric constants, 17% on 6 values (mark 20%); undoped wurtzites' static permittivity, 8% on 5 values (mark 15%); d33 in wurtzite alloys other than AlScN, 57% on 4 values (mark 30%), which misses; their gain in d33, 37% on 6 changes with doping (mark 50%); wurtzites' optical permittivity, 12% on 11 values (mark 10%) and 37% on 5 changes with doping (mark 50%), which misses.", "For GaN alone, the sizes were off by these amounts: static permittivity +0 to +1% (2 values); stiffness −2 to +5% (5 values); optical permittivity +1% (1 value).", "Most alloys' measured values are films' or resonators', and laboratories differ by up to about half, so that error may not all be the method's. Strained films, GaN's piezoelectric constants and hosts other than AlN, GaN and ZnO weren't checked against measurements.", "Against denser k-meshes, in three alloys, the semilocal permittivities, stiffnesses and e33 moved by 0.2% at most, and the shears' e by under 2%.", "In 8 polar cells VASP, along our DFT code's patterns of shifts, differed on average by 12.6% in the ions' part of ε33, 1.2% in e33 and 0.3% in C33.", "In 12 nitride alloys, the standard deviation between two or three quasi-random arrangements was 0 to 8% in e33, 1 to 12% in d33f and 0 to 5% in ε33."], "phases": {"wurtzite": {"static_permittivity_33": {"r²SCAN+rVV10": 14.97, "r²SCAN": 14.87, "PBEsol": 15.99, "LDA": 15.79}, "static_permittivity_11": {"r²SCAN+rVV10": 11.22, "r²SCAN": 11.31, "PBEsol": 11.9, "LDA": 11.52}, "optical_permittivity_33": {"r²SCAN+rVV10": 5.96, "r²SCAN": 5.94, "PBEsol": 6.58, "LDA": 6.43}, "optical_permittivity_11": {"r²SCAN+rVV10": 5.85, "r²SCAN": 5.83, "PBEsol": 6.4, "LDA": 6.27}, "e33_C_per_m2": {"r²SCAN+rVV10": 2.43, "r²SCAN": 2.31, "PBEsol": 2.46, "LDA": 2.62}, "e31_C_per_m2": {"r²SCAN+rVV10": -0.37, "r²SCAN": -0.32, "PBEsol": -0.36, "LDA": -0.42}, "e15_C_per_m2": {"r²SCAN+rVV10": -0.17, "r²SCAN": -0.15, "PBEsol": -0.17, "LDA": -0.2}, "d33f_pm_per_V": {"r²SCAN+rVV10": 11.81, "r²SCAN": 11.18, "PBEsol": 12.95, "LDA": 13.08}, "e31f_C_per_m2": {"r²SCAN+rVV10": -1.61, "r²SCAN": -1.46, "PBEsol": -1.66, "LDA": -1.84}, "thickness_coupling_kt2_percent": {"r²SCAN+rVV10": 17.8, "r²SCAN": 16.4, "PBEsol": 18.3, "LDA": 19.7}, "C33_GPa": {"r²SCAN+rVV10": 206, "r²SCAN": 206, "PBEsol": 190, "LDA": 200}, "C11_GPa": {"r²SCAN+rVV10": 262, "r²SCAN": 259, "PBEsol": 248, "LDA": 264}, "C12_GPa": {"r²SCAN+rVV10": 115, "r²SCAN": 110, "PBEsol": 109, "LDA": 119}, "C13_GPa": {"r²SCAN+rVV10": 105, "r²SCAN": 101, "PBEsol": 100, "LDA": 109}, "C44_GPa": {"r²SCAN+rVV10": 85, "r²SCAN": 85, "PBEsol": 79, "LDA": 83}, "sound_speed_along_c_km_per_s": {"r²SCAN+rVV10": 6.85, "r²SCAN": 6.83, "PBEsol": 6.61, "LDA": 6.76}, "gap_eV": {"r²SCAN+rVV10": 2.02, "r²SCAN": 2.03, "PBEsol": 1.58, "LDA": 1.74, "HSE06": 2.8}, "lattice_constants_A": {"r²SCAN+rVV10": [3.352, 5.11], "r²SCAN": [3.359, 5.128], "PBEsol": [3.355, 5.115], "LDA": [3.326, 5.063]}, "what_explains_them_in_r²SCAN+rVV10": {"c_over_a": 1.524, "mean_u": 0.393, "least_and_most_buckling_of_a_column_A": [0.37, 0.64], "volume_per_cation_site_A3": 24.87, "density_g_per_cm3": 5.325, "by_element": {"Ga": {"coordination": 3.9, "bond_A": 1.972, "bader_charge_e": 1.64, "born_charge_11_33_e": [2.73, 2.82], "shift_against_N_pm_per_MV_per_cm": 0.32, "shift_against_N_pm_per_percent_of_strain": 1.09}, "Mg": {"coordination": 4.0, "bond_A": 2.087, "bader_charge_e": 1.7, "born_charge_11_33_e": [1.88, 2.07], "shift_against_N_pm_per_MV_per_cm": 0.38, "shift_against_N_pm_per_percent_of_strain": 1.78}, "Zr": {"coordination": 4.0, "bond_A": 2.08, "bader_charge_e": 2.31, "born_charge_11_33_e": [3.82, 4.43], "shift_against_N_pm_per_MV_per_cm": 0.65, "shift_against_N_pm_per_percent_of_strain": 2.89}, "N": {"coordination": 3.9, "bond_A": 2.005, "bader_charge_e": -1.76, "born_charge_11_33_e": [-2.77, -2.97]}}, "mean_stress_in_the_plane_GPa": 5.8, "effective_polar_frequency_11_33_per_cm": [505, 416], "ions'_part_of_the_permittivity_33": {"linear": 9.01, "between fields of ±1 MV/cm": 9.01}, "with_the_ions_clamped": {"e33_C_per_m2": -0.69, "C33_GPa": 356}, "ions'_part_of_e33_C_per_m2": {"linear": 3.12, "between strains of ±0.5%": 3.12}}}}, "changes": {"from": "GaN with Mg on 16.7% of the cation sites and Zr on 16.7% of the cation sites, as a (0001) film at 0% biaxial strain", "the wurtzite phase's static permittivity along c": {"r²SCAN+rVV10": 1.46, "r²SCAN": 1.4, "PBEsol": 1.69, "LDA": 1.68, "methods_agree_on_the_sign": "yes"}, "the wurtzite phase's e33, in C/m²": {"r²SCAN+rVV10": 0.6, "r²SCAN": 0.6, "PBEsol": 0.67, "LDA": 0.65, "methods_agree_on_the_sign": "yes"}, "the wurtzite phase's d33 with its plane clamped, in pm/V": {"r²SCAN+rVV10": 4.33, "r²SCAN": 4.21, "PBEsol": 5.14, "LDA": 4.89, "methods_agree_on_the_sign": "yes"}, "the wurtzite phase's thickness coupling kt², in %": {"r²SCAN+rVV10": 7.5, "r²SCAN": 7.3, "PBEsol": 8.3, "LDA": 8.3, "methods_agree_on_the_sign": "yes"}, "the wurtzite phase's C33, in GPa": {"r²SCAN+rVV10": -39, "r²SCAN": -39, "PBEsol": -40, "LDA": -41, "methods_agree_on_the_sign": "yes"}}, "r²SCAN+rVV10_structure_of_the_wurtzite_phase": {"cell_A": [[10.057, 0.0, 0.0], [0.0, 11.613, 0.0], [0.0, 0.0, 10.22]], "fractional_positions": {"Ga": "0.9935 0.0071 0.9992; 0.1682 0.2405 0.0033; 0.0036 0.1611 0.2520; 0.9941 0.0049 0.5036; 0.1618 0.2492 0.5040; 0.9995 0.1702 0.7510; 0.1702 0.4095 0.7494; 0.9952 0.6720 0.2551; 0.1631 0.9290 0.2521; 0.9965 0.4953 0.5127; 0.9902 0.6683 0.7467; 0.1676 0.9323 0.7515; 0.3297 0.1659 0.2577; 0.5034 0.4034 0.2562; 0.5050 0.2438 0.5126; 0.3379 0.4948 0.0059; 0.5061 0.7547 0.9923; 0.5036 0.9275 0.2561; 0.5119 0.7582 0.5091; 0.4976 0.9148 0.7526; 0.8321 0.2390 0.9980; 0.6659 0.1573 0.2552; 0.6688 0.9970 0.5046; 0.8323 0.2435 0.5053; 0.6694 0.1616 0.7481; 0.8259 0.4113 0.7497; 0.6578 0.5003 0.9938; 0.8340 0.9237 0.2534; 0.6726 0.5004 0.5099; 0.8302 0.7552 0.5057; 0.6701 0.6683 0.7549; 0.8360 0.9230 0.7557", "Mg": "0.1648 0.4080 0.2460; 0.3368 0.0016 0.0008; 0.3373 0.0041 0.4948; 0.3316 0.1612 0.7414; 0.5030 0.4166 0.7432; 0.3417 0.6634 0.7575; 0.6690 0.9945 0.9961; 0.8293 0.7602 0.9946", "Zr": "0.9983 0.4962 0.9821; 0.1583 0.7614 0.9812; 0.1640 0.7574 0.5093; 0.5000 0.2485 0.9869; 0.3342 0.6705 0.2278; 0.3321 0.4942 0.4919; 0.8344 0.4090 0.2470; 0.6714 0.6698 0.2421", "N": "0.9978 0.0018 0.1930; 0.1637 0.2383 0.1930; 0.9965 0.1671 0.4430; 0.1523 0.4156 0.4481; 0.9994 0.0064 0.6927; 0.1553 0.2528 0.6923; 0.9996 0.1721 0.9428; 0.1778 0.4113 0.9475; 0.9956 0.5101 0.1868; 0.1541 0.7581 0.1945; 0.9927 0.6616 0.4498; 0.1514 0.9209 0.4423; 0.9968 0.4982 0.7088; 0.1585 0.7541 0.7133; 0.9924 0.6658 0.9376; 0.1568 0.9309 0.9429; 0.3337 0.0007 0.2096; 0.5027 0.2441 0.1973; 0.3332 0.1832 0.4475; 0.5163 0.4114 0.4482; 0.3340 0.9875 0.6933; 0.5114 0.2442 0.7004; 0.3279 0.1710 0.9452; 0.4971 0.4244 0.9475; 0.3446 0.4929 0.2064; 0.5050 0.7628 0.1917; 0.3393 0.6742 0.4389; 0.5129 0.9126 0.4440; 0.3228 0.4964 0.6878; 0.5115 0.7487 0.6953; 0.3350 0.6635 0.9748; 0.4993 0.9079 0.9404; 0.6687 0.9995 0.2000; 0.8335 0.2375 0.1925; 0.6691 0.1639 0.4463; 0.8344 0.4145 0.4499; 0.6696 0.9978 0.6946; 0.8335 0.2495 0.6945; 0.6751 0.1658 0.9388; 0.8196 0.4086 0.9493; 0.6606 0.4921 0.1918; 0.8406 0.7580 0.2010; 0.6708 0.6649 0.4454; 0.8351 0.9171 0.4463; 0.6780 0.5067 0.6966; 0.8327 0.7538 0.6960; 0.6623 0.6618 0.9512; 0.8444 0.9240 0.9401"}}, "run_times": ["one phase's search with PET-MAD, and its r²SCAN+rVV10 relaxations in our DFT code, 2 runs (96 atoms): 155 to 225 s each on 8 vCPUs (AMD EPYC).", "one phase's r²SCAN+rVV10 relaxations in our DFT code as a clamped film, with starts and steps from PET-MAD (96 atoms): 129 s on 8 vCPUs (AMD EPYC).", "r²SCAN+rVV10 relaxations and responses to fields and strains, for 1 phase, in our DFT code (96 atoms): 132 s on one H100.", "the phases relaxed again in r²SCAN, in our DFT code, with steps from PET-MAD (96 atoms): 131 s on 8 vCPUs (Intel Xeon).", "r²SCAN relaxations and responses to fields and strains, for 1 phase, in our DFT code (96 atoms): 84 s on one H100.", "the phases relaxed again in PBEsol, in our DFT code, with steps from PET-MAD (96 atoms): 134 s on 8 vCPUs (Intel Xeon).", "PBEsol relaxations and responses to fields and strains, for 1 phase, in our DFT code (96 atoms): 76 s on one H100.", "the phases relaxed again in LDA, in our DFT code, with steps from PET-MAD (96 atoms): 90 s on 8 vCPUs (Intel Xeon).", "LDA relaxations and responses to fields and strains, for 1 phase, in our DFT code (96 atoms): 66 s on one H100.", "HSE06 single points in our DFT code, with a search for lower electronic states (96 atoms): 13 s on one H100."]}